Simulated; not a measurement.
{"formula": "Cu2SiTe3", "space_group": "Cc", "property": "point defect", "of": {"defect": "Si on Cu's site", "site": ["Cu", "4a", 0.0127, 0.2534, 0.5045]}, "method": {"name": "r²SCAN+rVV10 supercell at one k-point, searched from several starting structures in PBEsol, corrected for its size, and set against HSE06's band edges", "program": "VASP 6.6.1, with our DFT code for the band edges and the permittivity, and pydefect 0.10.1 for the correction"}, "notes": ["Charges from +3 to −1 were calculated, in a supercell of 48 atoms whose images lie 11.0 Å apart. There, at one mean-value k-point, away from Γ, VASP relaxed 22 defect structures with PBEsol, and then, with r²SCAN+rVV10, the best at each charge that the defect held. A relaxation stops, often at its first step in the second functional, once it is predicted to gain under 4 meV more in the first or 8 meV in the second, and that gain is counted. One that runs out of steps may have up to 50 meV left. The size correction (after Kumagai and Oba) uses a static permittivity of 11.8 to 14.0 by axis, from our DFT code's perturbation theory with r²SCAN. That functional gives this crystal a direct gap of only 0.52 eV, so the permittivity is a rough one, from a coarse k-mesh that avoids the points of high symmetry. Of two sites it is on the one that is lowest at a charge of +3, by 0.10 eV in PBEsol. Its other charges were started only there, and on another site its levels may differ.", "The remaining notes are on the crystal's structure and ground state.", "The ground state's two gaps alone don't show whether spin–orbit coupling has inverted the bands.", "r²SCAN+rVV10 puts Cu's and Ag's filled d levels too high, so such a compound's gap is typically 0.6 to 1.1 eV too narrow, and can close.", "With spin–orbit coupling a gap in r²SCAN+rVV10 is usually too narrow, unless the bands are inverted, so it needn't be nearer the real one than the gap without."], "caution": "The crystal's structure or ground state is in some doubt; see the notes after the results.", "structure": {"cell": {"a": 7.191, "b": 12.532, "c": 7.208, "beta": 108.97}, "sites": [["Cu", "4a", 0, 0.0851, 0], ["Cu", "4a", 0.0127, 0.2534, 0.5045], ["Si", "4a", 0.0219, 0.415, 0.0201], ["Te", "4a", 0.3799, 0.084, 0.1345], ["Te", "4a", 0.3858, 0.2481, 0.6329], ["Te", "4a", 0.391, 0.4151, 0.1265]], "relaxed_in": "r²SCAN+rVV10", "starting_structure": "a calculated one from the Materials Project"}, "values": {"host_band_gap_eV": 0.87, "stable_charges": [1, 0, -1], "transition_levels": [{"charges": "+1/0", "above_valence_band_eV": 0.62, "below_conduction_band_eV": 0.25}, {"charges": "0/-1", "above_valence_band_eV": 0.69, "below_conduction_band_eV": 0.18}], "formation_energy_with_fermi_level_at_valence_band_top_eV": {"+3": 2.1, "+2": 2.09, "+1": 1.71, "0": 2.33, "-1": 3.02}, "formation_energy_with_fermi_level_in_mid_gap_eV": 2.15, "growth_for_these_energies": {"favours_the_defect": "most", "chemical_potentials_from_elements_at_0_K_eV": {"Si": -0.02, "Cu": -0.1}, "in_equilibrium_with": ["the phases into which the crystal would decompose, in its place", "solid Cu₄Si from our own calculations", "solid Si₂Te₃ from our own calculations", "solid Cu₃SiTe₄ from Alexandria"]}, "unpaired_electrons": {"+1": 0, "0": 1, "-1": 0}}, "ground_state": {"method": "r²SCAN+rVV10", "program": "our DFT code", "energy_above_hull_meV_per_atom": 21, "magnetic_order": "none"}, "notes_on_the_results": {"notes": ["Aligned by the mean electrostatic potential, HSE06's valence-band top lies 0.38 eV below r²SCAN+rVV10's, and its conduction-band bottom 0.09 eV above r²SCAN+rVV10's, whose gap is 0.41 eV with the supercell's settings. These values leave out spin–orbit coupling, which narrows the ground state's gap by 0.15 eV. Unless it is said below, a deep level stays put while those edges move, so its depth changes by that edge's shift.", "At a charge of +1, it has 1 Cu at 2.46 Å, 3 Te at 2.64 to 2.90 Å and 2 Si at 2.78 to 2.92 Å, where Cu had 4 Te at 2.54 Å (of which 1 Te is now 4.40 Å away), and lies 2.0 Å off the site. At a charge of 0, with one unpaired electron, it has 1 Cu at 2.47 Å, 2 Si at 2.53 to 2.57 Å and 2 Te at 2.74 to 2.78 Å, where Cu had 4 Te at 2.54 Å (of which 2 Te are now 3.02 to 4.58 Å away), and lies 2.2 Å off the site. At a charge of −1, it has 1 Si at 2.32 Å and 3 Te at 2.53 to 2.66 Å, where Cu had 4 Te at 2.54 Å (of which 1 Te is now 3.79 Å away), and lies 1.5 Å off the site.", "At a charge of +3 it or the atoms near it can rearrange, but the best such structure that was found misses being stable by 0.39 eV where it comes nearest: it has 4 Te at 2.56 to 2.66 Å, where Cu had 4 Te at 2.54 Å.", "These energies put the crystal 21 meV per atom above its competing phases of other formulas, which is within the functional's error, so it is taken as level with them, which narrows the chemical potentials' range or fixes them.", "At a charge of 0 the defect can capture a hole from the valence-band top, which frees 0.62 eV. Its luminescence isn't settled, since with the atoms held the charge of +1 didn't stay on the defect, so these numbers are only for information. The atoms then move, by 4.8 amu^½ Å in mass-weighted distance, and give 0.21 eV to phonons, so the emission peaks at 0.41 eV. By the forces that set off that motion, the phonons' mean energy is 20 meV, and so the Huang–Rhys factor is 11. That makes the band 0.15 eV wide at half its height in the cold, and 0.25 eV at 300 K. The two states' parabolas cross 0.20 eV up, which is the classical barrier to capture without light. Any error in HSE06's gap passes into these energies.", "The charge 0 is stable by only 0.04 eV, which is within this method's error, so it may not be stable at all. At a charge of +1 and 0 it has moved so far that it is really an interstitial beside a vacancy. Only the nearest neighbours are listed, so longer bonds may be left out.", "The remaining notes are on the crystal's structure and ground state.", "Only estimates put some other structures of this formula higher, so one may still be lower. They rest on stored DFT results in our DFT code's r²SCAN, shifted by a fit to the scale of our DFT code's r²SCAN+rVV10. Only the shift depends on structures that a learned potential relaxed."], "on_the_method": {"known_error": "This sort of defect wasn't checked systematically, but donors' levels deeper than 0.1 eV were 0.4 eV from measured ones on average, and anion vacancies' 0.6 eV; formation energies were 0.5 eV off for Schottky and Frenkel pairs, nearly all in halides, and a like calculation of neutral oxygen vacancies was 0.8 eV off."}}, "run_times": {"this_property": ["Our DFT code, r²SCAN single point (12 atoms, 36 k-points): 15 s on 4 vCPUs (Intel Xeon 6975P-C).", "Our DFT code, r²SCAN single point (12 atoms, 135 k-points): 18 s on 16 vCPUs (AMD EPYC).", "Our DFT code, r²SCAN single point with band energies (12 atoms, 80 k-points, bands at 146 k-points): 3 s on one H100 GPU.", "Our DFT code, r²SCAN single point with band energies (12 atoms, 80 k-points, bands at 37 k-points): 42 s on 4 vCPUs (Intel Xeon Platinum 8488C).", "Our DFT code, r²SCAN single point with band energies (12 atoms, 80 k-points, bands at 15 k-points): 9 s on 16 vCPUs (AMD EPYC).", "Our DFT code, HSE06 single point with band energies (12 atoms, 60 k-points, bands at 4 k-points): 4.3 min on 16 vCPUs (AMD EPYC).", "Our DFT code, HSE06 single point (12 atoms, 60 k-points): 3.3 min on 16 vCPUs (AMD EPYC).", "Our DFT code, r²SCAN single point with band energies (12 atoms, 4×4×4 k-mesh, bands at 4 k-points): 17 s on 4 vCPUs (Intel Xeon 6975P-C).", "Our DFT code, r²SCAN DFPT permittivity and Born charges with their ground state (12 atoms, 3×3×3 k-mesh): 14 min on 4 vCPUs (Intel Xeon 6975P-C).", "Our DFT code, r²SCAN DFPT Γ-point phonons with their ground state (12 atoms, 3×3×3 k-mesh): 40 min on 16 vCPUs (Intel Xeon).", "pydefect, finite-size charge corrections, 25 runs: 2 to 3 s each on 4 vCPUs, summing to 56 s.", "Its runs, timed or not, include those on the perfect crystal, and any on an element, but not those behind its hull of competing phases."]}}